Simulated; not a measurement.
{"formula": "AgCu2NbSe4", "space_group": "P-42m", "property": "Seebeck coefficient against doping and temperature", "of": {"carriers": "holes"}, "method": {"name": "Boltzmann equation at a constant relaxation time, on r²SCAN's bands with spin–orbit coupling and without rVV10", "program": "The DFT code and BoltzTraP2 26.3.1", "known_error": "In our only tests with gaps over 1 eV in r²SCAN, on three oxides and TiCoSb, whose gaps reach 2.2 eV, it fell short of all 14 measured coefficients, typically by a third."}, "notes": ["BoltzTraP2 interpolated the bands from 124 k-points that symmetry leaves distinct, and misses further points near the edges by about 1 meV.", "Each mass is that of one parabolic band with as many holes and the same conductivity or Seebeck coefficient.", "The values without an axis are for grains of all orientations side by side.", "While one sign of carrier conducts, the coefficient depends on how the relaxation time changes with energy, and not on its length. The second set of values has scattering in proportion to the density of states, which in doped crystals missed measurements by more, nearly always falling short, and sometimes had the wrong sign.", "The highest power factor is sought among the dopings of 10¹⁷ to 10²¹ per cm³ that give the coefficient the carriers' own sign, and leave the Fermi level within 0.5 eV of the gap.", "Doping only moves the Fermi level in the static crystal's bands, which is crude at 10²¹ per cm³. Phonon drag and polarons are left out, and whether the crystal can be so doped or so heated isn't calculated.", "The remaining notes are on the crystal's structure and ground state.", "r²SCAN+rVV10 puts Cu's and Ag's filled d levels too high, so such a compound's gap is typically 0.6 to 1.1 eV too narrow, and can close."], "values": {"net_doping_per_cm3": [1e+18, 1e+19, 1e+20, 1e+21], "seebeck_coefficient_microvolt_per_K": {"300 K": [525, 330, 158, 56], "600 K": [637, 439, 250, 102], "900 K": [702, 506, 312, 143]}, "seebeck_coefficient_with_scattering_by_density_of_states_microvolt_per_K": {"300 K": [433, 244, 98, 10], "600 K": [549, 353, 169, 32], "900 K": [614, 418, 226, 62]}, "seebeck_coefficient_by_axis_microvolt_per_K": {"a": {"300 K": [531, 338, 165, 64], "600 K": [649, 452, 262, 116], "900 K": [718, 522, 328, 158]}, "c": {"300 K": [518, 324, 151, 45], "600 K": [623, 426, 236, 83], "900 K": [684, 486, 292, 120]}}, "conductivity_over_relaxation_time_1e18_per_ohm_m_s": {"300 K": [0.035, 0.35, 3.4, 27], "600 K": [0.031, 0.31, 3.0, 24], "900 K": [0.026, 0.26, 2.5, 20]}, "conductivity_over_relaxation_time_by_axis_1e18_per_ohm_m_s": {"a": {"300 K": [0.025, 0.25, 2.5, 23], "600 K": [0.024, 0.24, 2.4, 21], "900 K": [0.021, 0.21, 2.1, 18]}, "c": {"300 K": [0.055, 0.54, 5.2, 35], "600 K": [0.046, 0.45, 4.3, 31], "900 K": [0.035, 0.35, 3.3, 24]}}, "undoped_seebeck_coefficient_microvolt_per_K": {"900 K": 161}, "undoped_seebeck_coefficient_with_scattering_by_density_of_states_microvolt_per_K": {"900 K": 136}, "undoped_seebeck_coefficient_by_axis_microvolt_per_K": {"a": {"900 K": 25}, "c": {"900 K": 389}}, "undoped_conductivity_over_relaxation_time_1e18_per_ohm_m_s": {"900 K": 0.0014}, "undoped_conductivity_over_relaxation_time_by_axis_1e18_per_ohm_m_s": {"a": {"900 K": 0.0013}, "c": {"900 K": 0.0015}}, "undoped_carriers_of_each_sign_per_cm3": {"900 K": 3.1e+16}, "fermi_level_below_the_valence_band_top_eV": {"300 K": [-0.08, -0.02, 0.06, 0.22], "600 K": [-0.24, -0.12, 0.01, 0.2], "900 K": [-0.43, -0.25, -0.06, 0.16]}, "conductivity_mass_in_electron_masses": {"300 K": [0.81, 0.81, 0.83, 1.0], "600 K": [0.9, 0.91, 0.93, 1.2], "900 K": [1.1, 1.1, 1.1, 1.4]}, "seebeck_mass_in_electron_masses": {"300 K": [1.3, 1.3, 1.4, 1.9], "600 K": [1.5, 1.5, 1.6, 1.8], "900 K": [1.7, 1.7, 1.7, 1.9]}, "highest_power_factor_over_relaxation_time_1e10_W_per_m_K2_s": {"300 K": 8.8, "600 K": 26, "900 K": 42}, "doping_at_that_power_factor_per_cm3": {"300 K": 2e+20, "600 K": 6e+20, "900 K": 8e+20}, "seebeck_coefficient_at_that_power_factor_microvolt_per_K": {"300 K": 116, "600 K": 130, "900 K": 155}, "gap_of_these_bands_eV": 1.4}, "structure": {"cell": {"a": 5.649, "c": 6.034}, "sites": [["Ag", "1a", 0, 0, 0], ["Cu", "2f", 0.5, 0, 0.5], ["Nb", "1c", 0, 0, 0.5], ["Se", "4n", 0.2566, 0.2566, 0.274]], "relaxed_in": "r²SCAN+rVV10", "starting_structure": "a calculated one, made by putting other elements into a structure from the Materials Project or the Crystallography Open Database and relaxing it with the learned potential PET-OMat"}, "ground_state": {"method": "r²SCAN+rVV10", "program": "dft", "energy_above_hull_meV_per_atom": 0, "magnetic_order": "none"}, "notes_on_the_results": {"notes": ["The bands have a gap of 1.40 eV, against a gap of 1.42 eV without spin–orbit coupling.", "Within 0.3 eV of their top, the valence bands have maxima at A (one valley), at A (one valley, 0.03 eV lower) and at A (one valley, 0.22 eV lower). Valleys with a barrier of under 15 meV between them count as one.", "The undoped values hang on the gap, and the coefficient above all on the assumption that electrons and holes have the same relaxation time. At 900 K they hold only for a perfect crystal, since a real one's defects can outnumber so few carriers. At 300 and 600 K the gap is too wide for the sums to give them."]}, "run_times": {"this_property": ["r²SCAN single point, 2 runs (8 atoms): 7 s (48 k-points) and 19 s (192 k-points) on 4 vCPUs (AMD EPYC).", "r²SCAN single point with band energies, 2 runs (8 atoms, 48 k-points): 14 s (bands at 20 k-points) and 38 s (bands at 41 k-points) on 4 vCPUs.", "r²SCAN+SOC single point with band energies, 3 runs (8 atoms, 48 k-points): from 32 s (bands at 13 k-points) to 2.9 min (bands at 121 k-points) on 4 vCPUs, summing to 4.6 min.", "BoltzTraP2, band interpolation and Boltzmann transport (8 atoms, 20 bands, 124 irreducible k-points): 6 s on 4 vCPUs (AMD EPYC).", "BoltzTraP2, band interpolation and search for valleys (8 atoms, 20 bands, 124 irreducible k-points): 3 s on 4 vCPUs (AMD EPYC).", "Together these used 24 vCPU-minutes."]}}